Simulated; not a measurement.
{"formula": "AgInO2", "space_group": "R-3m", "property": "each d shell's own U and V, and the gap and moments with them", "method": {"name": "linear response for U and V, starting from the crystal as relaxed in r²SCAN", "program": "dft", "settings": {"element": "Ag"}, "run_in": "PBEsol+U+V", "as_run": ["Linear response in the DFT code, in PBEsol, gives this crystal no U. Ag has a full d shell, with every orbital at least 93% filled, and a full shell barely responds to a shift of its levels, so that a U from it would mean nothing."], "in_general": "U, the repulsion within a d shell, and V, that with the ligands' p shells, come from their occupations' response to shifted levels, self-consistently in PBEsol, on the ground state's structure and magnetic order. A U belongs to its functional and orbitals, here the 2+ ions'. Gaps missed measured ones by 0.7 eV on average. A 3d oxide's valence top can be falsely O p, as in LiCoO₂. The DFT code calculates the states, their responses and each U and V. Our own scripts take means, gaps and orbitals' shares from its outputs, and the middle of any V that it gives only as a range."}, "structure": {"cell": {"a": 3.284, "c": 18.951}, "sites": [["Ag", "3a", 0, 0, 0], ["In", "3b", 0, 0, 0.5], ["O", "6c", 0, 0, 0.11]], "relaxed_in": "r²SCAN", "starting_structure": "a measured one from the Crystallography Open Database"}, "values": {"mean_U_by_linear_response_in_eV": null, "mean_V_to_the_ligands_by_linear_response_in_eV": null, "band_gap_by_PBEsol+U+V_in_eV": null, "largest_moment_of_an_atom_by_PBEsol+U+V_in_μB": null, "d_share_of_the_valence-band_top_by_PBEsol+U+V_in_%": null}, "notes_on_the_results": {"notes": ["Linear response in the DFT code, in PBEsol, gives this crystal no U. Ag has a full d shell, with every orbital at least 93% filled, and a full shell barely responds to a shift of its levels, so that a U from it would mean nothing."]}, "run_times": {"this_calculation": ["PBEsol+U+V ground state (4 atoms, 32 k-points): 1 s on 4 vCPUs (AMD EPYC)."]}}